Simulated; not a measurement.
{"formula": "Bi2ScAlO6", "space_group": "P2_1/c", "property": "refractive index and optical absorption", "method": {"name": "r²SCAN by independent particles, moved to HSE06's gap, without excitons, local fields, phonons or spin–orbit coupling", "program": "dft", "known_error": "In our tests on 54 crystals with direct gaps over 1.2 eV, it missed the refractive index measured below the gap by 3% on average, while Abbe numbers were about a quarter too high, and absorption near the edge was often only half the measured."}, "notes": ["If p, d or f levels of Bi form a band edge, spin–orbit coupling mixes them, which can shrink the spread between polarisations.", "The onsets share the error of HSE06's gap. In our tests on 56 compounds of Tl, Pb or Bi, HSE06 without spin–orbit coupling missed the measured gap by 0.5 eV on average, and was usually too wide.", "The remaining notes are on the crystal's structure and ground state.", "With spin–orbit coupling a gap in r²SCAN is usually too narrow, so it needn't be nearer the real one than the gap without."], "caution": "Some of these results are doubtful; see the notes after them.", "values": {"refractive_index_at_long_wavelengths": 2.42, "electronic_permittivity": 5.84, "refractive_index_at_589_nm": 2.52, "refractive_index_at_589_nm_by_polarisation": {"along b": 2.49, "nearly perpendicular to the ab plane": 2.53, "at 10° from a": 2.54}, "birefringence_at_long_wavelengths": 0.044, "birefringence_at_589_nm": 0.05, "abbe_number": 19, "onset_of_direct_absorption_at_1_per_μm_eV": 3.87, "onset_above_band_gap_eV": 0.14, "onset_of_direct_absorption_at_10_per_μm_eV": 4.18, "direct_absorption_at_589_nm_per_μm": 0, "efficiency_of_an_ideal_solar_cell_0.5_μm_thick_by_direct_absorption_percent": 0.1}, "structure": {"cell": {"a": 5.446, "b": 5.612, "c": 9.506, "beta": 124.83}, "sites": [["Bi", "4e", 0.2433, 0.0428, 0.7508], ["Sc", "2a", 0, 0, 0], ["Al", "2d", 0.5, 0, 0.5], ["O", "4e", 0.1676, 0.1923, 0.4555], ["O", "4e", 0.2693, 0.7126, 0.456], ["O", "4e", 0.3513, 0.0238, 0.2615]], "relaxed_in": "r²SCAN", "starting_structure": "a calculated one from the Alexandria database"}, "ground_state": {"method": "r²SCAN", "program": "dft", "energy_above_hull_meV_per_atom": 65, "magnetic_order": "none"}, "notes_on_the_results": {"notes": ["Every transition is moved up by 0.61 eV, which makes the least direct gap 3.84 eV, as in HSE06. The band gap in HSE06 is 3.72 eV, and without phonons nothing is absorbed between the two.", "The transition across r²SCAN's least direct gap, at Γ, is allowed: its Kane energy 2|p|²/m is 2.51 eV, as a mean over polarisations.", "Some polarisation reaches 1 per μm at 3.84 eV, and at 4.12 eV all of them do, a spread of 0.28 eV. The first polarisation lies nearly perpendicular to the ab plane and the last at 3° from a, 89° apart.", "Up to 11 eV, the mean ε₂, smoothed, has peaks of 9.9 at 5.8 eV, 10 at 6.9 eV and 4.1 at 9.7 eV.", "Spin–orbit coupling, which is left out, narrows the least direct gap by 0.60 eV, and may move the onsets by as much. A solar cell's efficiency could be far from this one.", "The remaining notes are on the crystal's structure and ground state.", "Without spin–orbit coupling, a wide gap in r²SCAN of an oxide of Bi is typically within about 10% of the measured edge of absorption."]}, "run_times": {"this_property": ["HSE06 single point with band energies (20 atoms, 24 k-points, bands at 6 k-points): 24 s on 16 vCPUs (AMD EPYC).", "r²SCAN single point with independent-particle optics, 2 runs (20 atoms, 72 k-points): 22 s (1 k-point for the optics, 41 empty bands) and 6.5 min (65 empty bands) on 4 vCPUs (AMD EPYC).", "Together these used 34 vCPU-minutes."]}}